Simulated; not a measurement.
{"formula": "LaTaVGe2", "space_group": "I-4m2", "property": "magnetic ordering temperature, exchange couplings and magnons", "method": {"name": "r²SCAN linear response, with a classical Monte Carlo", "program": "The DFT code and UppASD 6.0.2"}, "notes": ["The spins are turned slightly, with all the electrons free to relax, and the energy is mapped on E = −Σ J e·e over pairs of unit vectors, so a positive J favours parallel spins.", "The model leaves out anisotropy, which can hold a collinear order against a small gain.", "The Curie–Weiss temperature is much rougher than an ordering temperature, and can have the wrong sign where couplings compete.", "A coupling's neighbours are the number of such pairs that an atom of its first site has, on average.", "The values leave out spin–orbit coupling."], "caution": "Some of these results are doubtful; see the notes after them.", "values": {"neel_temperature_K": null, "mean_field_temperature_K": null, "curie_weiss_temperature_K": -135, "model_keeps_the_order": false, "magnon_bandwidth_meV": null, "mean_spins_with_what_they_induce_μB": {"V": 0.76}, "chief_couplings": [{"pair": "V–V", "distance_Å": 4.08, "neighbours": 4, "spins": "opposed", "J_meV": -18.3}, {"pair": "V–V", "distance_Å": 5.77, "neighbours": 4, "spins": "parallel", "J_meV": 12.3}, {"pair": "V–V", "distance_Å": 6.66, "neighbours": 8, "spins": "half opposed", "J_meV": -1.2}, {"pair": "V–V", "distance_Å": 8.81, "neighbours": 8, "spins": "parallel", "J_meV": 0.36}, {"pair": "V–V", "distance_Å": 8.81, "neighbours": 8, "spins": "opposed", "J_meV": 0.23}, {"pair": "V–V", "distance_Å": 11.54, "neighbours": 2, "spins": "parallel", "J_meV": -1.1}, {"pair": "V–V", "distance_Å": 11.54, "neighbours": 2, "spins": "parallel", "J_meV": -0.3}]}, "structure": {"cell": {"a": 4.081, "c": 12.009}, "sites": [["La", "2a", 0, 0, 0], ["Ta", "2c", 0, 0.5, 0.25], ["V", "2d", 0, 0.5, 0.75], ["Ge", "4e", 0, 0, 0.3872]], "relaxed_in": "r²SCAN", "starting_structure": "a calculated one from the Alexandria database"}, "ground_state": {"method": "r²SCAN", "program": "dft", "energy_above_hull_meV_per_atom": 90, "magnetic_order": "antiferromagnetic"}, "notes_on_the_results": {"notes": ["The state that began with all its spins parallel has lost its moments, and lies 21 meV per spin above this order in r²SCAN, which is far less than parallel spins do in the model. So its spins don't follow the model, and none of these values can be relied on.", "In this calculation it is a metal.", "All of one atom's couplings add up to: V +120 meV. In such a sum each counts as positive where it favours this order. The model fades them out between 12 and 24 Å, and each sum is of the faded ones, though the chief couplings are given whole. In the model, parallel spins lie 76 meV per spin above this order, with the structure held.", "Cooled in UppASD, the model ends in a spiral or canted state, 2.5 meV per spin below this order. That gain is 4.0% of the cooled state's energy. In that state the V–V pairs at 6.66 Å that are opposed in this order have a mean cosine of 0.00, and the V–V pairs at 6.66 Å that are parallel in this order have a mean cosine of 0.00.", "In a classical Monte Carlo (UppASD) the cooled state orders at 289 K, against 474 K in mean field. Since that state isn't the collinear order that was calculated, neither of its temperatures is given as a value. Moments this small change their size as they turn, which the model leaves out, so the temperatures may be wrong by a factor of two or more.", "The response is on a k-mesh of 648 points, with a smearing of 0.1 eV.", "A metal's distant couplings converge slowly. In our test on 142 metals of up to 16 atoms, by the force theorem, a k-mesh 1.5 times as fine, with the couplings faded out by 36 Å, changed the mean-field temperature by a median 1%. It changed those stiffnesses and magnon speeds that we would give as values by a median 3%, and one in ten by over 14%, and it reversed the order's stability against small turns in 9 of the metals.", "The remaining notes are on the crystal's structure and ground state.", "Only some starts reach its moments, and DFT often gives such a metal moments that the real one lacks, so this one's may not be real."]}, "run_times": {"this_property": ["r²SCAN single point (10 atoms, 96 k-points, spin-polarised, light settings): 16 s on 4 vCPUs (Intel Xeon).", "r²SCAN single point with exchange couplings (10 atoms, 648 k-points, spin-polarised): 9.2 min on 16 vCPUs (Intel Xeon).", "UppASD, classical Heisenberg Monte Carlo temperature scan with the model's ground state (2 spins and 566 couplings per cell, supercells of some thousands of spins): 5.7 min on 2 vCPUs (AMD EPYC).", "Together these used 2.7 vCPU-hours."]}}